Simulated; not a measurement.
{"formula": "MnFeN2", "space_group": "R3m", "property": "relaxed structure and formation energy", "method": {"name": "r²SCAN", "program": "dft", "known_error": "On magnetic metals in our tests, it missed measured formation enthalpies by 0.08 eV per atom and volumes by 2% on average. Its competing phases and elements may have used any of our builds. Put on one zero, their energies agreed within 0.13 meV per atom in nine of ten, but about one magnetic run in fifty ended in another state."}, "notes": ["A learned potential took the relaxation's first steps, and DFT finished it. No distortion of lower symmetry was looked for, except any that an order of spins or orbitals brings, so the crystal may be unstable against one.", "The hull is built from a list of measured and predicted phases of these elements, in the same method. Most of those were relaxed by a learned potential and then loosely by DFT, which in a few left the potential's cell as it was.", "In our tests the cohesive energies of 22 transition metals missed by 0.4 eV per atom on average, and a compound carries its elements' errors in proportion.", "The states at the Fermi level are averaged over about 0.1 eV.", "A label such as N1 counts that element's sites, in the structure's order.", "Our list of phases has no other structure of this formula, so none was compared.", "r²SCAN can give a metal moments that are too large, or that the real one lacks, and can choose the wrong order."], "values": {"formation_energy_eV_per_atom": -0.295, "energy_above_hull_meV_per_atom": 73, "cohesive_energy_eV_per_atom": 4.66, "band_gap_eV": 0.0, "states_at_fermi_level_per_eV_per_atom": 0.38, "unenhanced_sommerfeld_coefficient_mJ_per_K2_per_mol_of_atoms": 0.9, "density_g_per_cm3": 5.33, "volume_Å3_per_atom": 10.8, "magnetic_order": "antiferromagnetic", "kind_of_order_is_decided_in_this_method": true, "net_moment_μB_per_formula_unit": 0.0, "dimensions_of_bonding": 3, "is_polar": true, "nearest_neighbours_Å": {"Mn–N": 1.9, "Fe–N": 1.91}, "neighbours": {"Mn": "4 N (1 at 1.90 and 3 at 1.92 Å) [MnN₄ tetrahedron]", "Fe": "4 N (3 at 1.91 and 1 at 1.93 Å) [FeN₄ tetrahedron]", "N1": "1 Mn at 1.90 Å and 3 Fe at 1.91 Å", "N2": "3 Mn at 1.92 Å and 1 Fe at 1.93 Å"}, "shortest_distances_of_other_pairs_Å": {"Mn–Fe": 3.11, "Mn–Mn": 3.13, "Fe–Fe": 3.13}, "lowest_mixture_of_other_formulas": [{"formula": "FeN", "space_group": "F-43m", "share_of_atoms": 0.5, "formation_energy_eV_per_atom": -0.15, "structure_is_from": "the Materials Project"}, {"formula": "MnN", "space_group": "Fm-3m", "share_of_atoms": 0.5, "formation_energy_eV_per_atom": -0.587, "structure_is_from": "the Materials Project"}], "energy_above_that_mixture_meV_per_atom": 73}, "structure": {"cell": {"a": 3.126, "c": 15.316}, "sites": [["Mn", "3a", 0, 0, 0], ["Fe", "3a", 0, 0, 0.4985], ["N", "3a", 0, 0, 0.1238], ["N", "3a", 0, 0, 0.6243]], "relaxed_in": "r²SCAN", "before_relaxation": {"source": "a guess, made by putting other elements into another crystal's structure, and relaxing or resizing it with learned potentials", "space_group": "R3m", "cell": {"a": 3.092, "c": 14.993}, "sites": [["Mn", "3a", 0, 0, 0], ["Fe", "3a", 0, 0, 0.496], ["N", "3a", 0, 0, 0.1276], ["N", "3a", 0, 0, 0.6202]]}}, "notes_on_the_results": {"notes": ["Through its 4 N, Mn shares corners with 6 Mn (Mn–N–Mn 109°) and 6 Fe. Through its 4 N, Fe shares corners with 6 Mn and 6 Fe (Fe–N–Fe 110°).", "The formation energy is relative to antiferromagnetic δ-Mn (lower in r²SCAN than its usual form), ferromagnetic bcc Fe and N₂ molecules.", "The relaxed crystal is itself among the listed phases, one built by analogy with a form of CoMnN₂.", "In its magnetic order, a distortion strains the crystal by up to 1.9% and shifts atoms by up to 0.03 Å, which is averaged out in the structure that is given. Before that averaging, Mn has 4 N (3 at 1.90 and 1 at 1.95 Å); Fe has 4 N (1 at 1.88 and 3 at 1.93 Å)."]}, "run_times": {"relaxation_and_ground_state": ["The learned potential PET-OMat, first guess at the structure, which DFT may not use (4 atoms): 11 s on 4 vCPUs (AMD EPYC).", "r²SCAN single point (4 atoms, 256 k-points, spin-polarised): 18 s on 4 vCPUs (AMD EPYC).", "r²SCAN relaxation, 2 runs (4 atoms, spin-polarised): 14 s (864 k-points, 4 steps) and 39 s (1,323 k-points, 13 steps) on 4 vCPUs (AMD EPYC).", "r²SCAN relaxation, 5 runs (spin-polarised): from 15 s (8 atoms, 420 k-points, 8 steps) to 30 s (4 atoms, 5,324 k-points, 5 steps) on 16 vCPUs (AMD EPYC), summing to 1.8 min.", "r²SCAN single point, 12 runs (light settings): from 7 s (4 atoms, 1,323 k-points) to 11 s (4 atoms, 1,600 k-points, spin-polarised) on 4 vCPUs (AMD EPYC), summing to 1.9 min.", "r²SCAN single point, 8 runs (spin-polarised): from 6 s (8 atoms, 432 k-points, light settings) to 19 s (16 atoms, 400 k-points, light settings) on 16 vCPUs (AMD EPYC), summing to 86 s.", "r²SCAN single point with band energies (8 atoms, 1,008 k-points, bands at 690 k-points, spin-polarised): 24 s on 16 vCPUs (AMD EPYC).", "Together these used 71 vCPU-minutes."]}}